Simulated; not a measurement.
{"formula": "TiRhSb", "space_group": "F-43m", "property": "band gap's change with temperature", "method": {"name": "the non-adiabatic theory of Allen, Heine and Cardona, with r²SCAN's electrons and harmonic phonons from displaced atoms in a supercell, and a learned potential's thermal expansion", "program": "VASP 6.6.1, with our DFT code for the Born charges, the electronic permittivity and the expansion's effect on the gap; UPET 0.3.1 for the learned potentials; phonopy 4.13.0 to test the phonons; and our own scripts for the force constants, the longest polar waves, Fröhlich's estimate and the expansion", "known_error": "In our tests on tetrahedral group IV, III–V and II–VI semiconductors, 12 slopes near 300 K were typically 12% off measurement, mostly too gentle, and 15 zero-point shifts 40% off (most against the values in Miglio et al., arXiv:2011.12765), mostly too large in size, but other crystals may err far more: in LiH the method missed nearly all of the gap's measured fall from 0 to 300 K."}, "notes": ["Each shift, and each change of the cell, is from the static crystal, whose atoms are at rest. A band edge's shift is positive upward in energy. The edges' wave vectors are the ground state's, and a real or warm crystal may order its valleys otherwise. Excitons, spin–orbit coupling and the phonons' anharmonicity are left out.", "The thermal expansion is by the quasi-harmonic approximation to first order, in the learned potential PET-OMAD, on a structure that the potential relaxed and DFT didn't. Its strains are put on the cell that is given, and DFT gives their effect on the gap.", "Such potentials' expansions are typically 10 to 20% off measurement, and sometimes far more.", "The phonons were calculated in one supercell, of 48 atoms and with one wave vector for its electrons, and interpolated to a mesh of 28×28×28, with a correction for longer polar waves.", "The interpolation has the atoms' dipoles but not their quadrupoles, which overstates the piezoelectric coupling to sound, and can steepen the gap's fall by a few hundredths of a meV/K.", "With Sb, spin–orbit coupling can change an edge and its shift.", "Fröhlich's binding, αħω, is what the field of the polar phonons alone would give a carrier at its band edge, and is only for comparison. Its mass is the square of the mean of √m over directions and over the edge's bands, a polar phonon's energy from the edge.", "The gap at 300 K is the ground state's gap without spin–orbit coupling plus the shift, so it has that gap's error."], "caution": "The crystal's structure or ground state is in some doubt; see the notes after the results.", "structure": {"cell": {"a": 6.105}, "sites": [["Ti", "4a", 0, 0, 0], ["Rh", "4c", 0.25, 0.25, 0.25], ["Sb", "4b", 0.5, 0.5, 0.5]], "relaxed_in": "r²SCAN", "starting_structure": "a calculated one from the Materials Cloud three-dimensional crystals database, as copied in the data set Massive Atomic Diversity"}, "values": {"slope_at_300_K_meV_per_K": -0.2, "zero_point_shift_meV": -40, "shift_at_300_K_meV": -79, "change_from_0_to_300_K_meV": -39, "band_gap_at_300_K_in_r²SCAN_eV": 0.86, "by_vibrations_at_a_fixed_lattice": {"slope_at_300_K_meV_per_K": -0.18, "zero_point_shift_meV": -38, "shift_at_300_K_meV": -74}, "by_thermal_expansion": {"slope_at_300_K_meV_per_K": -0.02, "zero_point_shift_meV": -2, "shift_at_300_K_meV": -5}, "valence_edge_at_a_fixed_lattice": {"at": "Γ", "slope_at_300_K_meV_per_K": 0.11, "zero_point_shift_meV": 22, "shift_at_300_K_meV": 43}, "conduction_edge_at_a_fixed_lattice": {"at": "X", "slope_at_300_K_meV_per_K": -0.08, "zero_point_shift_meV": -16, "shift_at_300_K_meV": -31}, "frohlich_coupling": {"hole": 0.38, "electron": 0.31}, "frohlich_binding_meV": {"hole": 13, "electron": 11}, "frohlich_mass_m_e": {"hole": 1.0, "electron": 0.69}, "mean_electronic_permittivity": 17.3, "mean_static_permittivity": 25.7, "mean_polar_phonon_meV": 34, "mean_phonon_meV": 23, "rms_displacement_along_one_axis_pm": {"Ti": {"0 K": 4.1, "300 K": 6.7}, "Rh": {"0 K": 3.3, "300 K": 6.6}, "Sb": {"0 K": 3.2, "300 K": 6.5}}, "volume_change_in_a_learned_potential_percent": {"0 K": 0.35, "300 K": 0.82}}, "ground_state": {"method": "r²SCAN", "program": "our DFT code", "energy_above_hull_meV_per_atom": 0, "band_gap_eV": 0.94, "band_gap_with_spin_orbit_eV": 0.9, "magnetic_order": "none"}, "notes_on_the_results": {"notes": ["A second learned potential, PET-MAD, gives its own expansion, likewise of a structure that it relaxed, which moves the gap by −2 meV at 0 K and −5 meV at 300 K, with a slope of −0.016 meV/K.", "Halving that mesh moves the shifts at 0 and 300 K by 2 and 0 meV, and the slope by 0.01 meV/K.", "In VASP's runs for the vibrations, the gap between the wave vectors of the ground state's edges is 0.94 eV before any shift.", "The remaining notes are on the crystal's structure and ground state.", "Without spin–orbit coupling, a narrow gap in r²SCAN of a compound of Sb, Te, Hg or Tl can be too wide as well as too narrow."]}, "run_times": {"this_property": ["Our DFT code, r²SCAN single point, 8 runs (3 atoms): from 4 s to 5 s (both of those: 9×9×9 k-mesh) on 4 vCPUs (AMD EPYC), summing to 38 s.", "Our DFT code, r²SCAN DFPT permittivity and Born charges with their ground state (3 atoms, 7×7×7 k-mesh, further k-points of its own for the field's response): 9 s on 4 vCPUs (AMD EPYC).", "The learned potential PET-OMAD, relaxation, and quasi-harmonic phonons in supercells (3-atom unit cell): 27 s on 4 vCPUs (AMD EPYC).", "Our DFT code, r²SCAN single point with band energies, 7 runs (3 atoms, 7×7×7 k-mesh, bands at 34 k-points): 4 to 7 s each on 4 vCPUs (AMD EPYC), summing to 37 s.", "The learned potential PET-MAD, relaxation, and quasi-harmonic phonons in supercells (3-atom unit cell): 26 s on 4 vCPUs (AMD EPYC)."]}}